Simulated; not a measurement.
{"formula": "Hf2CrPd", "space_group": "P4/mmm", "property": "plasma frequency and Fermi velocity", "method": {"name": "r²SCAN", "program": "Our DFT code and BoltzTraP2 26.3.1", "known_error": "In our tests on 28 metals, its plasma frequencies missed the measured ones by 13% in the median and were mostly too high, most of all in the magnets Fe and FeSn, at 1.7 and 2.6 times the measured."}, "notes": ["BoltzTraP2 interpolated the bands from 264 irreducible k-points. The sums over the Fermi surface are at 300 K, without spin–orbit coupling. The plasma frequency is Drude's, unscreened. All electrons are taken to have one mean free path λ, which isn't calculated. Correlations that make electrons heavier are left out.", "These are the figures of the magnetic order that is given, and can change much with that order.", "The remaining notes are on the crystal's structure and ground state.", "r²SCAN puts the magnetic metals Cr, Fe and Co too low in energy beside many of their compounds, so one that has been made can seem unstable, most of all where that element is among its competing phases.", "r²SCAN can give a metal moments that are too large, or that the real one lacks, and can choose the wrong order."], "structure": {"cell": {"a": 3.216, "c": 6.716}, "sites": [["Hf", "2g", 0, 0, 0.2394], ["Cr", "1c", 0.5, 0.5, 0], ["Pd", "1d", 0.5, 0.5, 0.5]], "relaxed_in": "r²SCAN", "starting_structure": "a calculated one from the Alexandria database"}, "values": {"plasma_frequency_eV": 4.67, "rms_fermi_velocity_1e5_m_per_s": 4.69, "resistivity_times_mean_free_path_1e-16_ohm_m2": 11.2, "lowest_plasma_frequency_eV": 4.59, "highest_plasma_frequency_eV": 4.82, "resistivity_times_mean_free_path_along_best_axis_1e-16_ohm_m2": 10.9, "resistivity_times_mean_free_path_along_worst_axis_1e-16_ohm_m2": 11.4, "spin_polarisation_of_current_percent": 9}, "ground_state": {"method": "r²SCAN", "program": "our DFT code", "energy_above_hull_meV_per_atom": 97, "magnetic_order": "ferromagnetic"}, "repeats": [{"of": "a sum over the Fermi surface", "report": ["Fermi surface at 300 K, on the structure that our DFT code relaxed, by BoltzTraP2 on VASP's bands in r²SCAN without spin–orbit coupling.", "The plasma frequency is 4.59 eV in the ab plane and 4.81 along c, with a root mean square of 4.66. The root-mean-square velocity is 4.67 × 10⁵ m/s.", "With one mean free path for all electrons, the resistivity times that path is 11.3 × 10⁻¹⁶ Ω m² in the ab plane and 10.9 along c, with a harmonic mean of 11.2.", "The mean plasma frequency is 3.44 eV for the majority spin and 3.15 eV for the minority spin, which add in squares. In this sum the two have 0.21 and 0.45 states per eV and atom, with root-mean-square velocities of 6.09 and 3.82 × 10⁵ m/s. With one relaxation time, the current's spin polarisation is 9%, in favour of the majority spin.", "Each run chooses its own uniform k-mesh, which here has 2,800 points, so part of any difference from another run may be the mesh's."], "run_times": {"this_calculation": ["BoltzTraP2, band interpolation and Boltzmann transport, 2 runs (4 atoms, 9 bands): 12 s (108 irreducible k-points) and 13 s (264 irreducible k-points) on 4 vCPUs (AMD EPYC)."]}}], "notes_on_the_results": {"notes": ["The plasma frequency is 4.59 eV in the ab plane and 4.82 along c, with a root mean square of 4.67.", "The resistivity times λ is 11.4 × 10⁻¹⁶ Ω m² in the ab plane and 10.9 along c, with a harmonic mean of 11.2.", "The mean plasma frequency is 3.44 eV for the majority spin and 3.15 eV for the minority spin, which add in squares. In these sums the two spins have 0.21 and 0.45 states per eV and atom, with root-mean-square velocities of 6.10 and 3.84 × 10⁵ m/s. With one relaxation time, the current's spin polarisation is 9%, in favour of the majority spin."]}, "run_times": {"this_property": ["Our DFT code, r²SCAN single point with band energies, 3 runs (4 atoms, 3,072 k-points, spin-polarised): from 17 s (bands at 108 k-points) to 18 s (bands at 320 k-points) on 16 vCPUs (AMD EPYC), summing to 52 s.", "BoltzTraP2, band interpolation and Boltzmann transport, 2 runs (4 atoms, 9 bands): 12 s (108 irreducible k-points) and 13 s (264 irreducible k-points) on 4 vCPUs (AMD EPYC).", "Together these used 16 vCPU-minutes."]}}